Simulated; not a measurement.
{"formula": "CdS", "space_group": "P6_3mc", "property": "the phonon spectrum, its stability, and the vibrational entropy and zero-point energy", "method": {"name": "harmonic phonons, starting from the crystal as relaxed in r²SCAN+rVV10", "program": "dft", "settings": {"functional": "r2SCAN"}, "run_in": "r²SCAN+rVV10", "as_run": ["Harmonic phonons with r²SCAN+rVV10, by frozen waves at 8 distinct wavevectors, interpolated by phonopy from a superlattice that is at least 13 Å across. The LO–TO splitting is from Born charges and ε∞ found by perturbation theory with r²SCAN."], "by_quantity": ["standard entropy: r²SCAN+rVV10, harmonic, at 298 K", "heat capacity: r²SCAN+rVV10, harmonic, at constant volume, at 298 K", "highest phonon at Γ without LO–TO splitting: r²SCAN+rVV10, harmonic"], "in_general": "Force constants come from frozen waves, after relaxing the crystal again if the functional is another, and the LO–TO splitting from Born charges. Anharmonicity is left out, so a structure that heat keeps stable can have imaginary modes. Soft modes depend strongly on the cell, and therefore on the functional. Nine in ten simple crystals' entropies lie within 6% of measured ones (76 tests; CRC Handbook; Robie and Hemingway, 1995). The DFT code gives the forces and Born charges. Our own scripts find the force constants and frequencies at the calculated wavevectors. phonopy interpolates between them, and the scripts sum over its modes."}, "notes": ["Harmonic phonons with r²SCAN+rVV10, by frozen waves at 8 distinct wavevectors, interpolated by phonopy from a superlattice that is at least 13 Å across. The LO–TO splitting is from Born charges and ε∞ found by perturbation theory with r²SCAN.", "Dispersion: every mode's frequency in cm⁻¹ along three lines from Γ, in the reciprocal axes of the conventional cell, up to the wave that doubles the primitive cell. A point with * is interpolated. At ζ = 0 the modes have the field of a long wave along that line."], "values": {"has_no_imaginary_phonon_by_r²SCAN+rVV10": true, "lowest_optical_phonon_at_Γ_(negative_if_imaginary)_by_r²SCAN+rVV10_in_cm⁻¹": 40, "highest_phonon_at_Γ_without_the_LO_shift_by_r²SCAN+rVV10_in_cm⁻¹": 300, "lowest_phonon_among_the_waves_that_double_the_cell_(negative_if_imaginary)_by_r²SCAN+rVV10_in_cm⁻¹": 33, "most_imaginary_phonon_(negative_or_0_if_there_is_none)_by_r²SCAN+rVV10_in_cm⁻¹": 0, "top_of_the_phonon_spectrum_by_r²SCAN+rVV10_in_cm⁻¹": 302, "mean_phonon_frequency_by_r²SCAN+rVV10_in_cm⁻¹": 175, "ratio_of_the_lowest_phonon_gap's_upper_edge_to_its_lower_(1_if_there_is_no_gap)_by_r²SCAN+rVV10": 1.6, "zero-point_energy_by_r²SCAN+rVV10_in_meV_per_atom": 32.6, "vibrational_entropy_at_298_K_by_r²SCAN+rVV10_in_J/(K·mol_of_atoms)": 36.4, "harmonic_heat_capacity_at_298_K_by_r²SCAN+rVV10_in_J/(K·mol_of_atoms)": 23.1}, "structure": {"cell": {"a": 4.146, "c": 6.731}, "sites": [["Cd", "2b", "1/3", "2/3", 0], ["S", "2b", "1/3", "2/3", 0.3773]], "relaxed_in": "r²SCAN+rVV10", "starting_structure": "a measured one from the Crystallography Open Database"}, "notes_on_the_results": {"notes": ["Stability: no mode is imaginary at the wavevectors that were calculated, and the interpolation finds none between them, though it can miss a weak instability to a uniform strain.", "At Γ the optical modes are at 40 (×2), 134, 229, 238 (×2), 252 (×2) and 300 cm⁻¹. That is without the field of a longitudinal wave, which raises no mode above the highest. The whole spectrum's top is 302 cm⁻¹.", "On the zone's boundary, where a wave doubles the cell, the lowest mode at each point is 33 cm⁻¹ at A, 38 cm⁻¹ at M and 47 cm⁻¹ at L. The softest has 81% of its kinetic energy on Cd and 19% on S, and moves the atoms mostly perpendicular to c.", "Branches, with each element's share of their kinetic energy: 6 from 0 to 143 cm⁻¹ (89% Cd, 11% S); 6 from 229 to 302 cm⁻¹ (89% S, 11% Cd). The gap between them is 86 cm⁻¹ wide, and the frequency of its upper edge is 1.60 times that of its lower edge.", "The mean frequency is 175 cm⁻¹. By element it is 100 for Cd and 251 for S. At 298 K the root-mean-square displacement along one axis, averaged over all directions, is 0.137 Å for Cd and 0.122 Å for S.", "The zero-point energy is 32.6 meV per atom, and the vibrational free energy, with it, is −29 meV per atom at 298 K, −172 at 600 K and −420 at 1000 K. At 298 K the entropy is 36.4 and the heat capacity at constant volume 23.1 J/(K·mol of atoms), which is 93% of 3R. These leave out anharmonicity and thermal expansion.", "Along (ζ, 0, 0), ζ = 0: 0 (×3), 40 (×2), 134, 229, 238, 252 (×2), 300, 300; ζ = 1/8*: 18, 20, 43, 48, 58, 132, 232, 241, 256, 261, 298, 299; ζ = 1/4: 31, 38, 50, 72, 89, 132, 241, 247, 265, 277, 294, 300; ζ = 3/8*: 37, 52, 53, 72, 116, 138, 252, 253, 273, 281, 292, 301; ζ = 1/2: 38, 52, 60, 70, 127, 140, 256, 259, 276, 278, 291, 301.", "Along (ζ, ζ, 0), ζ = 0: as above; ζ = 1/6*: 42, 45, 59, 71, 95, 132, 244, 255, 269, 278, 294, 298; ζ = 1/4: 57, 59, 68, 71, 119, 135, 258, 268, 278, 279, 290, 299; ζ = 1/3*: 64, 66 (×2), 72, 130 (×2), 269 (×2), 280, 284 (×2), 302; ζ = 1/2: 38, 52, 60, 70, 127, 140, 256, 259, 276, 278, 291, 301.", "Along (0, 0, ζ), ζ = 0: 0 (×3), 40 (×2), 134, 238 (×2), 252 (×2), 296, 300; ζ = 1/8*: 10 (×2), 28, 40 (×2), 132, 238 (×2), 251 (×2), 296, 300; ζ = 1/4*: 20 (×2), 39 (×2), 54, 125, 240 (×2), 250 (×2), 296, 299; ζ = 3/8*: 27 (×2), 37 (×2), 78, 114, 242 (×2), 247 (×2), 297, 298; ζ = 1/2: 33 (×4), 98 (×2), 245 (×4), 297 (×2)."]}, "run_times": {"this_calculation": ["r²SCAN+rVV10 single point, 5 runs (4 atoms, 384 k-points): 17 to 71 s each on 4 vCPUs (Intel Xeon), summing to 4.5 min.", "r²SCAN+rVV10 single point, 24 runs: from 28 s (8 atoms, 192 k-points) to 3.2 min (16 atoms, 96 k-points) on 16 vCPUs (Intel Xeon), summing to 26 min.", "r²SCAN DFPT permittivity and Born charges with their ground state (4 atoms, 196 k-points, 600-point k-mesh for the field's response in a reduced basis): 86 s on 4 vCPUs (Intel Xeon).", "phonopy, phonon spectrum and thermal properties from given force constants (4 atoms): 2 s on 4 vCPUs (AMD EPYC).", "phonopy, phonon dispersion from given force constants (4 atoms): 1 s on 4 vCPUs (AMD EPYC).", "Together these used 7.3 vCPU-hours."]}}